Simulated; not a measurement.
{"property": "hyperfine couplings of a paramagnetic defect, as ESR and ENDOR would see them", "host": "zinc-blende GaP", "formula": "GaP", "defect": "Mg on a site of Ga next to a vacancy of P", "symbol": "Mg_Ga–v_P", "charge": -3, "spin_S": "1/2", "method": "Every coupling is calculated by DFT, and not measured, in the plane-wave PAW program VASP 6.6.1 (a patched build), with the tensors as in Szász, Hornos, Marsman and Gali (Phys. Rev. B 88, 075202). Each is under its method's name: the screened hybrid HSE06; DD-PBE0, an unscreened hybrid with a share of 1/ε∞ = 0.107 of exact exchange (with ε∞ from r²SCAN in our DFT code); the meta-GGA r²SCAN; or the GGA PBEsol. With less exact exchange a trapped carrier tends to spread further. The cell has 216 sites, on r²SCAN's lattice from our DFT code, with one mean-value k-point, a cutoff of 405 eV and the PAW files Ga_GW, Mg_pv and P_GW. The starting structure and the spin came from an earlier search over sites, shapes and spins, in r²SCAN and HSE06 in our DFT code. HSE06 relaxed it at that spin, aiming at forces under 0.05 eV/Å. Each method was then made self-consistent at that one structure and spin, from HSE06's orbitals. To show the one k-point's error, which is probably smaller in the hybrids, PBEsol was also run on a 2×2×2 Monkhorst–Pack mesh. It leaves out the frozen core's polarisation at Ga, Mg and P. No quadrupole coupling is given for Ga, as the field gradient there depends too much on the PAW file or on spin–orbit coupling. The calculation is scalar-relativistic, with no spin–orbit coupling, and so has no g shift and no orbital term. It has no vibrations either. Nuclear spins, moments and abundances are from EasySpin's table, after Stone (IAEA INDC(NDS)-0658 and 0650).", "lab_check": "For nuclei other than transition-metal guests' own, the method passed its check against 73 measured couplings of 45 centres: HSE06's median error in a coupling's size was 7%, with 65 within 30%. DD-PBE0's was 7%, r²SCAN's 10% and PBEsol's 19%. HSE06's median error in 16 measured quadrupole couplings' sizes was 8%, and 58 of 71 centres had the point group of their source's model. Signs weren't checked, and many of the measured values were read from abstracts or from others' tables. Another 8 measured centres have no finished calculation.", "known_error": "In tests in HSE06 on a few centres, the largest coupling of the atom with the most spin changed by up to 7% in a cell twice as large (5 centres, in SiC, AlN, Si₃N₄ and HfO₂), by up to 3% with a higher cutoff and finer grids (9 centres), and by under 1% when relaxed further (10). In the first two of those tests, weaker couplings changed by up to 11% and 6%. All of those were at the Γ point. For five more centres in smaller cells of InGaZnO₄, In₂O₃ and ZnO, three of them at a mean-value point, the higher cutoff and finer grids changed none by over 4%. In narrower gaps the spin reaches further, and the errors are larger: for Se⁺ in Si, in PBEsol, 512 sites on a mesh changed the nearest Si's coupling by about 20%, and a weaker one by over a factor of two. Each PAW file was tested on a few small radicals or free ions, against all-electron X2C in PySCF in the same functional, with the coupling's operator by our own code. Each isotope below has VASP's error in a for the worst test with s-like spin, and for the worst with pure p or d spin, whose a comes from polarisation alone, where there was such a test. Those errors are percentages of the all-electron HSE06 value, and a positive one lies on the side away from zero. With p or d spin, much of r²SCAN's and PBEsol's difference from HSE06 in a is this error in the core's treatment, so b and the atoms' spins compare the functionals more fairly. The field gradients weren't tested in that way. Quadrupole couplings of B, Zn, Ga, Ge and In may be somewhat off. Searching 61 defects again, with three times the random moves, found a lower state at 7 of their 183 stable charges (4%).", "definitions": "Couplings are for H = S·A·I, with the state's whole spin S, and include the sign of the isotope's magnetic moment. The isotropic part a is the contact term. The axial part b is half of the dipolar principal value of largest size, so an axial tensor has a + 2b along its axis and a − b across it. At g = 2, 28.0 MHz splits a line by 1 mT. Vzz is the electric field gradient's principal value of largest size, and η is |Vxx − Vyy|/|Vzz|. In the methods other than HSE06, b and Vzz are from the principal values whose axes lie nearest to HSE06's. An atom's spin is the net spin, in electrons, of all the space that is nearer to it than to any other atom, so a vacancy's is shared among its neighbours. The parts by angular momentum are those within its PAW sphere, which misses much of a diffuse orbital and can take in some of a neighbour's. Places are in Å from the defect's middle. They and the axes are in the Cartesian frame of the primitive cell below. A small v is a vacancy.", "structure_in_HSE06": {"in_words": "One Mg lies 0.76 Å from a 4-fold site of Ga, with 3 P at 2.59 to 2.64 Å and 3 Ga at 2.80 to 2.95 Å. A 4-fold site of P is empty, 1.61 Å from the Mg.", "atoms_as_element_x_y_z_spin": ["Mg 0.49 0.45 -0.45 0.07", "Ga -1.72 -1.48 -0.71 0.21", "Ga 0.79 -1.52 1.52 0.03", "Ga -1.72 0.71 1.48 0.21", "P 2.17 -0.47 -2.20 0.01", "P 2.17 2.20 0.47 0.01", "P -0.50 2.18 -2.18 0.00"]}, "spin_on_all_atoms_by_element": {"HSE06": {"Ga": 0.56, "Mg": 0.07, "P": 0.38}, "DD-PBE0": {"Ga": 0.54, "Mg": 0.07, "P": 0.4}, "r²SCAN": {"Ga": 0.54, "Mg": 0.06, "P": 0.4}, "PBEsol": {"Ga": 0.53, "Mg": 0.06, "P": 0.41}, "PBEsol on the mesh": {"Ga": 0.53, "Mg": 0.06, "P": 0.41}}, "isotopes": {"²⁵Mg": {"I": "5/2", "γ/2π_MHz/T": -2.608, "Q_barn": 0.199, "natural_abundance_percent": 10.0, "tests_on_radicals": {"with s-like spin": {"all_electron_a_in_HSE06_MHz": -177, "VASP's_error_percent": {"HSE06": 0, "r²SCAN": -6, "PBEsol": 0}}, "VASP's_error_in_b_in_HSE06_percent": 1}}, "⁶⁹Ga": {"I": "3/2", "γ/2π_MHz/T": 10.248, "Q_barn": 0.171, "natural_abundance_percent": 60.108, "tests_on_radicals": {"with s-like spin": {"all_electron_a_in_HSE06_MHz": 1783, "VASP's_error_percent": {"HSE06": 1, "r²SCAN": -4, "PBEsol": 1}}, "with pure p spin": {"all_electron_a_in_HSE06_MHz": -310, "VASP's_error_percent": {"HSE06": 6, "r²SCAN": 39, "PBEsol": 2}}, "VASP's_error_in_b_in_HSE06_percent": 3}}, "³¹P": {"I": "1/2", "γ/2π_MHz/T": 17.251, "natural_abundance_percent": 100.0, "tests_on_radicals": {"with s-like spin": {"all_electron_a_in_HSE06_MHz": 1159, "VASP's_error_percent": {"HSE06": 2, "r²SCAN": -4, "PBEsol": 3}}, "with pure p spin": {"all_electron_a_in_HSE06_MHz": 131, "VASP's_error_percent": {"HSE06": 14, "r²SCAN": -21, "PBEsol": 31}}, "VASP's_error_in_b_in_HSE06_percent": -1}}}, "about_the_shells": "No symmetry was imposed on the runs. The approximate point group has those of the crystal's operations that keep the nearby atoms within 0.07 Å (0.2 Å in a flexible network, if its bonds match), and the main spins and their couplings within 15%, in HSE06 or on a mesh if one was run. Spins and tensors are averaged over it, since the supercell and its k-point often have less symmetry than the defect. Where they split like nuclei by more than that, the group found is too low. A shell is the nuclei of one element that lie about as far from the defect's middle and whose principal values match within about 5% of the largest, by symmetry or by chance. Its values are their mean, and its place, neighbours and axis are those of one of them. Only the defect's own atoms, those with the most spin and the most strongly coupled are given, and none that lies nearly as close to the defect's image in the next cell. The values are for one frozen structure, whose spin can be gathered on fewer atoms than ESR finds. A real centre that hops or tunnels between like distortions shows their average, and one on another of the host's sites may differ.", "approximate_point_group": "Cs", "shells": [{"nucleus": "²⁵Mg", "count": 1, "role": "the defect's own", "place_Å": "0.49 0.45 -0.45", "from_the_nearest_atom_with_the_most_spin_Å": 2.94, "neighbours": "3 P at 2.59 to 2.64 Å and 3 Ga at 2.80 to 2.95 Å", "spin_on_each_atom": {"HSE06": 0.068, "DD-PBE0": 0.065, "r²SCAN": 0.063, "PBEsol": 0.06, "PBEsol on the mesh": 0.06}, "spin_in_its_sphere_in_HSE06": {"s": -0.001, "p": 0.004, "d": 0.003}, "isotropic_a_MHz": {"HSE06": 1.63, "DD-PBE0": 0.98, "r²SCAN": 1.36, "PBEsol": -0.17, "PBEsol on the mesh": -0.27}, "axial_b_MHz": {"HSE06": -0.71, "DD-PBE0": -0.66, "r²SCAN": -0.68, "PBEsol": -0.56, "PBEsol on the mesh": -0.57}, "principal_values_in_HSE06_MHz": [2.55, 2.13, 0.2], "axis_of_b_in_HSE06": "0.00 0.71 0.71", "quadrupole_coupling_eQVzz/h_MHz": {"HSE06": -2.89, "DD-PBE0": -2.73, "r²SCAN": -2.92, "PBEsol": -2.43, "PBEsol on the mesh": -2.24}, "η_in_HSE06": 0.43}, {"nucleus": "⁶⁹Ga", "count": 2, "role": "the one with the most spin in HSE06", "place_Å": "-1.72 0.71 1.48", "neighbours": "3 P at 2.42 to 2.51 Å and 1 Mg at 2.95 Å", "spin_on_each_atom": {"HSE06": 0.207, "DD-PBE0": 0.196, "r²SCAN": 0.202, "PBEsol": 0.183, "PBEsol on the mesh": 0.177}, "spin_in_its_sphere_in_HSE06": {"s": 0.118, "p": 0.069, "d": 0.002}, "isotropic_a_MHz": {"HSE06": 1897, "DD-PBE0": 1777, "r²SCAN": 1799, "PBEsol": 1614, "PBEsol on the mesh": 1548}, "axial_b_MHz": {"HSE06": 31.3, "DD-PBE0": 28.3, "r²SCAN": 32.4, "PBEsol": 24.6, "PBEsol on the mesh": 23.7}, "principal_values_in_HSE06_MHz": [1959, 1873, 1858], "axis_of_b_in_HSE06": "0.82 -0.32 -0.46"}, {"nucleus": "³¹P", "count": 2, "place_Å": "-0.53 2.20 3.10", "from_the_nearest_atom_with_the_most_spin_Å": 2.51, "neighbours": "4 Ga at 2.35 to 2.51 Å", "spin_on_each_atom": {"HSE06": 0.081, "DD-PBE0": 0.081, "r²SCAN": 0.084, "PBEsol": 0.079, "PBEsol on the mesh": 0.072}, "spin_in_its_sphere_in_HSE06": {"s": 0.012, "p": 0.035, "d": 0.003}, "isotropic_a_MHz": {"HSE06": 252, "DD-PBE0": 237, "r²SCAN": 263, "PBEsol": 224, "PBEsol on the mesh": 226}, "axial_b_MHz": {"HSE06": 22.2, "DD-PBE0": 22.2, "r²SCAN": 22.5, "PBEsol": 21.6, "PBEsol on the mesh": 18.6}, "principal_values_in_HSE06_MHz": [297, 232, 228], "axis_of_b_in_HSE06": "0.49 0.60 0.64"}, {"nucleus": "⁶⁹Ga", "count": 2, "place_Å": "-1.82 -4.49 -3.59", "from_the_nearest_atom_with_the_most_spin_Å": 4.17, "neighbours": "4 P at 2.35 to 2.38 Å", "spin_on_each_atom": {"HSE06": 0.026, "DD-PBE0": 0.026, "r²SCAN": 0.026, "PBEsol": 0.026, "PBEsol on the mesh": 0.028}, "spin_in_its_sphere_in_HSE06": {"s": 0.008, "p": 0.013, "d": 0.004}, "isotropic_a_MHz": {"HSE06": 130, "DD-PBE0": 130, "r²SCAN": 131, "PBEsol": 129, "PBEsol on the mesh": 150}, "axial_b_MHz": {"HSE06": 6.43, "DD-PBE0": 6.17, "r²SCAN": 6.64, "PBEsol": 5.83, "PBEsol on the mesh": 5.65}, "principal_values_in_HSE06_MHz": [143, 124, 122], "axis_of_b_in_HSE06": "0.78 0.42 0.46"}, {"nucleus": "³¹P", "count": 2, "place_Å": "-3.25 -0.45 -2.29", "from_the_nearest_atom_with_the_most_spin_Å": 2.43, "neighbours": "4 Ga at 2.33 to 2.43 Å", "spin_on_each_atom": {"HSE06": 0.029, "DD-PBE0": 0.029, "r²SCAN": 0.029, "PBEsol": 0.029, "PBEsol on the mesh": 0.03}, "spin_in_its_sphere_in_HSE06": {"s": 0.003, "p": 0.011, "d": 0.001}, "isotropic_a_MHz": {"HSE06": 64.2, "DD-PBE0": 64.1, "r²SCAN": 66.2, "PBEsol": 62.4, "PBEsol on the mesh": 62.2}, "axial_b_MHz": {"HSE06": 7.39, "DD-PBE0": 7.53, "r²SCAN": 7.11, "PBEsol": 7.16, "PBEsol on the mesh": 7.99}, "principal_values_in_HSE06_MHz": [79.0, 57.4, 56.3], "axis_of_b_in_HSE06": "0.66 -0.38 0.65"}, {"nucleus": "³¹P", "count": 2, "place_Å": "-0.49 -5.89 -4.99", "from_the_nearest_atom_with_the_most_spin_Å": 6.27, "neighbours": "4 Ga at 2.36 to 2.38 Å", "spin_on_each_atom": {"HSE06": 0.018, "DD-PBE0": 0.019, "r²SCAN": 0.021, "PBEsol": 0.021, "PBEsol on the mesh": 0.019}, "spin_in_its_sphere_in_HSE06": {"s": 0.002, "p": 0.01}, "isotropic_a_MHz": {"PBEsol on the mesh": 58.7}, "axial_b_MHz": {"PBEsol": 7.51, "PBEsol on the mesh": 5.07}, "principal_values_in_HSE06_MHz": [52.7, 33.3, 32.8], "axis_of_b_in_HSE06": "-0.35 0.66 0.66"}, {"nucleus": "³¹P", "count": 2, "place_Å": "2.17 -0.47 -2.20", "from_the_nearest_atom_with_the_most_spin_Å": 4.28, "neighbours": "3 Ga at 2.33 to 2.34 Å and 1 Mg at 2.59 Å", "spin_on_each_atom": {"HSE06": 0.008, "DD-PBE0": 0.009, "r²SCAN": 0.009, "PBEsol": 0.01, "PBEsol on the mesh": 0.009}, "spin_in_its_sphere_in_HSE06": {"s": 0.001, "p": 0.004}, "isotropic_a_MHz": {"HSE06": 29.5, "DD-PBE0": 28.8, "r²SCAN": 30.8, "PBEsol": 29.1, "PBEsol on the mesh": 29.9}, "axial_b_MHz": {"HSE06": 3.01, "DD-PBE0": 3.2, "r²SCAN": 3.15, "PBEsol": 3.63, "PBEsol on the mesh": 3.03}, "principal_values_in_HSE06_MHz": [35.5, 26.6, 26.3], "axis_of_b_in_HSE06": "-0.55 0.54 0.64"}, {"nucleus": "³¹P", "count": 2, "place_Å": "-3.16 -0.42 3.10", "from_the_nearest_atom_with_the_most_spin_Å": 2.45, "neighbours": "4 Ga at 2.35 to 2.45 Å", "spin_on_each_atom": {"HSE06": 0.016, "DD-PBE0": 0.017, "r²SCAN": 0.014, "PBEsol": 0.018, "PBEsol on the mesh": 0.017}, "spin_in_its_sphere_in_HSE06": {"s": 0.001, "p": 0.005, "d": 0.001}, "isotropic_a_MHz": {"HSE06": 27.4, "DD-PBE0": 30.7, "r²SCAN": 22.9, "PBEsol": 33.1, "PBEsol on the mesh": 30.9}, "axial_b_MHz": {"HSE06": 3.79, "DD-PBE0": 4.1, "r²SCAN": 3.23, "PBEsol": 4.23, "PBEsol on the mesh": 3.72}, "principal_values_in_HSE06_MHz": [35.0, 24.2, 23.1], "axis_of_b_in_HSE06": "-0.59 -0.25 0.77"}], "agreement_between_methods": {"about": "Each is against HSE06. The overlap is 1 − Σ|s − s′|/Σ(|s| + |s′|) over all atoms, and is 1 where their spins are the same. The counts and the mean are over the shells above that have a principal value of 5 MHz or more in HSE06, and the mean is of the changes' sizes, in the principal value whose axis lies nearest to that of HSE06's largest.", "DD-PBE0": {"overlap_of_the_atoms'_spins": 0.97, "shells_with_the_same_sign_of_a": "7 of 7", "same_strongest_shell": true, "mean_change_in_the_largest_principal_value_percent": 3}, "r²SCAN": {"overlap_of_the_atoms'_spins": 0.97, "shells_with_the_same_sign_of_a": "7 of 7", "same_strongest_shell": true, "mean_change_in_the_largest_principal_value_percent": 7}, "PBEsol": {"overlap_of_the_atoms'_spins": 0.94, "shells_with_the_same_sign_of_a": "7 of 7", "same_strongest_shell": true, "mean_change_in_the_largest_principal_value_percent": 8}}, "host_crystal": {"space_group": "F-43m", "primitive_cell_Å": ["2.7260 -2.7260 0.0000", "-2.7260 0.0000 -2.7260", "2.7260 2.7260 0.0000"], "supercell_matrix": [[-3, -6, -3], [-3, 0, 3], [-3, 0, -3]], "nearest_image_Å": 16.4}, "run_times": ["a rough start in PBEsol or PBEsol+U, an HSE06 relaxation, and the couplings in HSE06 and then in the three other methods, and in PBEsol on a mesh, in VASP (215 atoms): 8,223 s on 32 vCPUs (Intel Xeon)."]}